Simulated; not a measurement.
{"fragment": "H", "formula": "H", "covered_by": "CH3CH(CH3)O*, 5 in the cell, or 3.7 a nm²", "face": "γ-TiAl(110)", "about": "Part of a network of reactions for the thermal atomic layer deposition of TiAl on itself. The slab was cut from the crystal at rev-vdW-DF2's lattice (a = 2.808, c = 4.064 Å), and is 8.4 Å thick, with its lowest 57% of atoms held and Al outermost. Its indices are those of the usual four-atom cell, whose a is √2 times that one. In rev-vdW-DF2 it had the lowest surface energy, by only 1 to 3%, of 8 endings of 5 low-index faces that aren't polar, each in its smallest cell, at chemical potentials midway between those of the film's equilibria with its two neighbouring solids. In rev-vdW-DF2's tests of this slab with Cl, CO and an adatom, a finer k-mesh than the energies' moved an energy of adsorption by up to 0.02 eV (1.3%), a wider cell (where the site was the same) by 0.02 eV (1.4%), and more held layers by 0.09 eV (6.0%), where the percentages are of those energies' mean size. The film is taken to be this form of the crystal, though it may grow in another, or be amorphous. The clean slab has no moment in rev-vdW-DF2, but r²SCAN+rVV10 has a magnetic state that is 5 meV an atom lower, which isn't used.", "method": "Plane-wave PAW DFT in our DFT code. rev-vdW-DF2 made the structures and vibrations, from starts that learned potentials proposed, and r²SCAN+rVV10, optB88-vdW and RPBE are single points on those structures. optB88-vdW is close kin to rev-vdW-DF2, so their agreement shows little. RPBE has no dispersion, so it binds large fragments too weakly, to the slab and to each other. A star marks what is adsorbed. Energies are electronic, with no zero-point energy unless they say so. PET-MAD ran with D3 dispersion. The slab is Al48Ti36, with its lowest 48 atoms held, in a cell of 1.37 nm² by 25 Å, with a dipole correction. Its k-mesh is 2×2 shifted for structures and 3×3 for energies, which are extrapolated from a Gaussian smearing of 0.2 eV. Each energy had a search for lower electronic states. rev-vdW-DF2's also tested for a magnet, and the other methods have spin only where it found one. In a bond or a structure the slab's atoms are marked (s) and the layer's (l), and z is from the slab's highest atom under the layer alone. Atoms count as bonded within 1.22 times the sum of their covalent radii plus 0.1 Å, and hollows of different stacking aren't told apart. Wavenumbers are with the slab held still, so by the reduced mass the stretch of a bond to one of its atoms is too low, by up to about half where that atom is much the lighter. The layer is held still too, so the stretch of a heavy atom's bond to one of its light atoms can be several times too low. The layer's copies are spectators, and whatever the equation names is added to them. Every structure has that same count, which stay whole on the slab but are arranged anew, and its energy is taken against the layer alone, as its own search arranged it, which needn't be the lowest way. What is added can squeeze the spectators into the rest of a small cell, which can cost more than on a wide face at this coverage. Only a metal atom that is added, bare or in a complex, may bond to spectators, and not if one of its ligands is their like. Any other bond to one counts as another species, and so as another step. Whether such a layer would form, or last at a process's temperature, isn't tested here.", "the_layer_alone_in_rev-vdW-DF2": {"copies_by_their_bonds": {"O to 2 Al": 5}}, "known_errors": ["Against 9 binding energies of H, O and small molecules on Ru, Rh and Ir, derived from measurements, the mean absolute error was 0.33 eV (29% of the mean size) in rev-vdW-DF2, 0.49 (43%) in r²SCAN+rVV10, 0.33 (29%) in optB88-vdW and 0.29 (25%) in RPBE. In rev-vdW-DF2, all of them were too strong. RPBE's error is mostly that of NH₃ and two alkanes, which it binds too weakly or not at all. In rev-vdW-DF2, 7 differences between them of over 0.2 eV (0.61 on average) were 25% off, and 100% had the right sign. So rev-vdW-DF2 missed our pass mark (0.2 eV and 25%, with differences under 50% off and 85% right in sign). Trends between faces are barely tested. No measured case had a halogen, a precursor or a large ligand, or was on Mo or a compound.", "That check is of clean faces. Among spectators only two values were checked, water's binding among O on Ru and CO's barrier to burning among O on Rh (with 0.44 of a layer, against the measured 0.5), and the mean absolute error was 0.18 eV (20% of the mean size) in rev-vdW-DF2, 0.33 (37%) in r²SCAN+rVV10, 0.18 (21%) in optB88-vdW and 0.27 (30%) in RPBE. These are too few for a pass.", "A lower arrangement may exist. A fragment that is no step's reactant has seldom had such a start.", "Of 161 random states and tops on covered faces, a search twice as long from another seed found one lower by over 0.1 eV for 29 (18%), by 1.12 eV at most, and only a higher one for 25. It found one for 1 of the 2 that had none.", "In 14 random cases with no spin in the narrower cells, VASP's r²SCAN+rVV10 gave the saddles' heights over their two ends within 0.008 eV of this program's on average (1.0% of their mean size), and 0.04 eV at worst."], "search": "The learned potential PET-MAD relaxed 68 starts, and then 32 changes to the lowest. Some were set aside, as a spectator broke up (6 starts). Another learned potential relaxed the lowest again. DFT relaxed 5 of the proposed structures.", "reaction": "0.5 H2(g) → H*", "its_energy_eV": {"covered": {"rev-vdW-DF2": -0.74, "r²SCAN+rVV10": -0.82, "optB88-vdW": -0.73, "RPBE": -0.56, "range": "0.26 eV, 36% of their mean size (0.09 eV without RPBE)", "signs": "agree"}, "clean": {"rev-vdW-DF2": -0.57, "r²SCAN+rVV10": -0.64, "optB88-vdW": -0.55, "RPBE": -0.4}}, "rise_from_the_clean_face_eV": {"rev-vdW-DF2": -0.17, "r²SCAN+rVV10": -0.18, "optB88-vdW": -0.18, "RPBE": -0.16, "range": "0.02 eV, 12% of their mean size (0.01 eV without RPBE)", "signs": "agree"}, "in_rev-vdW-DF2": {"bonded": "H to 1 Al and 2 Ti", "bonded_on_the_clean_face": "H to 1 Al and 2 Ti", "bonds_to_the_slab_Å": {"H1–Ti(s)": [1.91, 1.95], "H1–Al(s)": [1.93]}, "bader_charge_e": -0.79, "work_function_eV": {"the_layer_alone": 2.9, "with_it": 2.86}, "wavenumbers_cm-1": "620 1041 1212", "to_the_nearest_spectators_Å": ["H1–H(l) 2.54", "H1–O(l) 2.69", "H1–H(l) 4.64"], "structure_Å": "H1 0.00 0.00 -0.09; Ti(s) -0.22 -1.33 -1.50; Ti(s) -0.23 1.41 -1.36; Al(s) 1.92 0.08 0.01; H(l) -0.28 -1.27 2.09; O(l) 1.88 -1.30 1.32; H(l) -0.28 3.63 2.78"}, "run_times": ["a search for a fragment's layers with the learned potential PET-MAD (216 atoms): 9,014 s on 16 vCPUs (AMD EPYC).", "anneals by molecular dynamics, and relaxations with a learned potential, and not DFT (139 atoms): 135 s on one shared H100.", "relaxations with a learned potential, and not DFT, 2 runs (139 to 140 atoms): 1 to 2 s each on one shared H100.", "rev-vdW-DF2 relaxation of a slab in our DFT code, 10 runs (139 to 140 atoms): 86 to 315 s each on 16 vCPUs (AMD EPYC, Intel Xeon).", "rev-vdW-DF2 single point on a slab in our DFT code, with a search for lower electronic states, 4 runs (139 to 140 atoms): 82 to 886 s each on 16 vCPUs (AMD EPYC, Intel Xeon).", "a search for a fragment's poses with the learned potential PET-MAD (85 atoms): 54 s on 16 vCPUs (AMD EPYC).", "a search for a fragment's poses among spectators with the learned potential PET-MAD (140 atoms): 458 s on 16 vCPUs (AMD EPYC).", "r²SCAN+rVV10 single point on a slab in our DFT code, with a search for lower electronic states, 2 runs (139 to 140 atoms): 151 to 373 s each on 16 vCPUs (AMD EPYC, Intel Xeon).", "optB88-vdW single point on a slab in our DFT code, with a search for lower electronic states, 2 runs (139 to 140 atoms): 67 to 118 s each on 16 vCPUs (AMD EPYC, Intel Xeon).", "RPBE single point on a slab in our DFT code, with a search for lower electronic states, 2 runs (139 to 140 atoms): 40 to 43 s each on 16 vCPUs (AMD EPYC).", "rev-vdW-DF2 force constants of an adsorbate by finite differences in our DFT code (140 atoms): 98 s on 16 vCPUs (AMD EPYC)."]}